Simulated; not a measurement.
{"formula": "BaPt2P3", "space_group": "P2_1/c", "property": "Seebeck coefficient against doping and temperature", "of": {"carriers": "holes"}, "method": {"name": "Boltzmann equation at a constant relaxation time, on HSE06's bands with spin–orbit coupling, as our own script fitted them to its levels and r²SCAN's", "program": "The DFT code and BoltzTraP2 26.3.1", "known_error": "In our tests on 16 doped crystals with gaps under 1 eV in r²SCAN, it missed 66 measured coefficients by 20 μV/K in the median, and nine in ten by under 70. Our checks add no k-points between the lines that a note describes, so a value can occasionally be off by several times what they show, above all where many bands cross near an edge, as in a supercell."}, "notes": ["The undoped values hang on the gap, and the coefficient above all on the assumption that electrons and holes have the same relaxation time. At 300 K they hold only for a perfect crystal, since a real one's defects can outnumber so few carriers.", "Each mass is that of one parabolic band with as many holes and the same conductivity or Seebeck coefficient. Those are of the holes alone, and count the undoped crystal's own among them.", "The values without an axis are for grains of all orientations side by side. In so low a symmetry the axes are the conductivity's principal ones, which are found anew at each doping and temperature.", "While one sign of carrier conducts, the coefficient depends on how the relaxation time changes with energy, and not on its length. The second set of values has scattering in proportion to the density of states, which in doped crystals missed measurements by more, nearly always falling short, and sometimes had the wrong sign.", "Doping only moves the Fermi level in the static crystal's bands, which is crude at 10²¹ per cm³. Phonon drag and polarons are left out, and whether the crystal can be so doped or so heated isn't calculated."], "caution": "The crystal's structure or ground state is in some doubt; see the notes after the results.", "structure": {"cell": {"a": 8.365, "b": 5.802, "c": 11.7, "beta": 106.78}, "sites": [["Ba", "4e", 0.2403, 0.0861, 0.3521], ["Pt", "2a", 0, 0, 0], ["Pt", "2b", 0.5, 0, 0], ["Pt", "4e", 0.3384, 0.5161, 0.1613], ["P", "4e", 0.0693, 0.1207, 0.5699], ["P", "4e", 0.2757, 0.6158, 0.5829], ["P", "4e", 0.4551, 0.1522, 0.1746]], "relaxed_in": "r²SCAN", "starting_structure": "a calculated one from the Materials Project"}, "values": {"net_doping_per_cm3": [1e+18, 1e+19, 1e+20, 1e+21], "seebeck_coefficient_microvolt_per_K": {"300 K": [413, 227, 114, 55], "600 K": [299, 374, 218, 92], "900 K": [56, 203, 272, 116]}, "seebeck_coefficient_with_scattering_by_density_of_states_microvolt_per_K": {"300 K": [343, 155, 8, 13], "600 K": [347, 252, 83, 19], "900 K": [148, 205, 146, 34]}, "seebeck_coefficient_by_axis_microvolt_per_K": {"best conducting": {"300 K": [417, 231, 118, 63], "600 K": [334, 384, 226, 103], "900 K": [88, 232, 285, 128]}, "second": {"300 K": [419, 233, 124, 40], "600 K": [387, 379, 215, 66], "900 K": [154, 279, 260, 89]}, "third": {"300 K": [386, 195, 56, 86], "600 K": [-22, 308, 180, 122], "900 K": [-195, -80, 244, 139]}}, "conductivity_over_relaxation_time_1e18_per_ohm_m_s": {"300 K": [0.056, 0.54, 4.3, 30], "600 K": [0.08, 0.41, 3.6, 26], "900 K": [0.55, 0.64, 3.0, 22]}, "conductivity_over_relaxation_time_by_axis_1e18_per_ohm_m_s": {"best conducting": {"300 K": [0.083, 0.81, 6.7, 48], "600 K": [0.12, 0.64, 5.8, 44], "900 K": [0.85, 1.0, 4.9, 39]}, "second": {"300 K": [0.06, 0.58, 5.0, 35], "600 K": [0.083, 0.47, 4.2, 28], "900 K": [0.5, 0.64, 3.3, 22]}, "third": {"300 K": [0.025, 0.23, 1.2, 5.7], "600 K": [0.036, 0.13, 0.91, 5.7], "900 K": [0.3, 0.27, 0.75, 5.3]}}, "undoped_seebeck_coefficient_microvolt_per_K": {"300 K": 208, "600 K": 89, "900 K": 36}, "undoped_seebeck_coefficient_with_scattering_by_density_of_states_microvolt_per_K": {"300 K": 648, "600 K": 295, "900 K": 138}, "undoped_seebeck_coefficient_by_axis_microvolt_per_K": {"best conducting": {"300 K": 312, "600 K": 137, "900 K": 68}, "second": {"300 K": 263, "600 K": 202, "900 K": 130}, "third": {"300 K": -100, "600 K": -218, "900 K": -200}}, "undoped_conductivity_over_relaxation_time_1e18_per_ohm_m_s": {"300 K": 0.00026, "600 K": 0.065, "900 K": 0.55}, "undoped_conductivity_over_relaxation_time_by_axis_1e18_per_ohm_m_s": {"best conducting": {"300 K": 0.00035, "600 K": 0.094, "900 K": 0.84}, "second": {"300 K": 0.00026, "600 K": 0.062, "900 K": 0.49}, "third": {"300 K": 0.00016, "600 K": 0.038, "900 K": 0.31}}, "undoped_carriers_of_each_sign_per_cm3": {"300 K": 2900000000000000.0, "600 K": 9.4e+17, "900 K": 9.7e+18}, "fermi_level_below_the_valence_band_top_eV": {"300 K": [-0.06, 0.01, 0.11, 0.28], "600 K": [-0.17, -0.07, 0.07, 0.26], "900 K": [-0.19, -0.16, 0.0, 0.23]}, "conductivity_mass_in_electron_masses": {"300 K": [0.5, 0.52, 0.66, 0.95], "600 K": [0.68, 0.69, 0.78, 1.1], "900 K": [0.9, 0.91, 0.96, 1.3]}, "seebeck_mass_in_electron_masses": {"300 K": [0.53, 0.56, 0.91, 1.9], "600 K": [0.94, 0.97, 1.2, 1.6], "900 K": [1.3, 1.3, 1.3, 1.4]}, "highest_power_factor_over_relaxation_time_1e10_W_per_m_K2_s": {"300 K": 11, "600 K": 26, "900 K": 34}, "doping_at_that_power_factor_per_cm3": {"300 K": 5e+20, "600 K": 5e+20, "900 K": 5e+20}, "seebeck_coefficient_at_that_power_factor_microvolt_per_K": {"300 K": 80, "600 K": 132, "900 K": 162}, "with_a_coefficient_of_at_least_100_microvolt_per_K": {"highest_power_factor_over_relaxation_time_1e10_W_per_m_K2_s": {"300 K": 9.5}, "doping_at_that_power_factor_per_cm3": {"300 K": 3e+20}, "seebeck_coefficient_at_that_power_factor_microvolt_per_K": {"300 K": 100}}, "gap_of_these_bands_eV": 0.45}, "ground_state": {"method": "r²SCAN", "program": "dft", "energy_above_hull_meV_per_atom": 0, "magnetic_order": "none"}, "notes_on_the_results": {"notes": ["The bands are r²SCAN's, corrected by a fit to HSE06's own levels at 34 k-points. Near the edges the fit misses a point that is left out of it by about 7 meV, on average.", "The bands have a gap of 0.45 eV, against a gap of 0.17 eV in r²SCAN with spin–orbit coupling. HSE06 was made self-consistent on a thin k-mesh, which can widen a narrow gap by about 0.05 eV.", "Within 0.3 eV of their top, the valence bands have maxima at the zone-boundary point k = (0.5, 0, 0) (one valley), at the zone-boundary point k = (0, 0, 0.5) (one valley, 0.16 eV lower), at the zone-boundary point k = (0, 0.5, 0.5) (one valley, 0.17 eV lower) and at the zone-boundary point k = (0, 0.5, 0.5) (one valley, 0.27 eV lower). Here k is in the reciprocal axes of the conventional cell. Valleys with a barrier of under 15 meV between them count as one. Where two bands cross, the interpolation can make the crossing look like a valley.", "The sums count the calculated bands' states within 1.2 eV of the band edges, with BoltzTraP2's limit on the Fermi function's argument (fd._FD_XMAX) set to 60. For the second set, our script finds the mean squared velocity at each energy in bins of 0.005 meV, on up to eight randomly shifted k-meshes.", "BoltzTraP2 interpolated the bands from 1,482 k-points that symmetry leaves distinct, and misses further points near the edges by about 1 meV. The crystal's lattice planes lie up to 11.2 Å apart, so each k-point near a band edge was put on a line of 16 across the zone, at right angles to those planes. As a check, the sums were repeated with lines of half as many, and with a Fourier series that is smoother from one line to the next, each time with other random shifts. That changes the given tables of Seebeck coefficients and conductivities by 2% or less, with a coefficient's size taken as at least 86 μV/K and at most 500.", "The undoped crystal's own electrons and holes change the coefficient by 10 μV/K or more up to 10¹⁸ per cm³ at 600 K and up to 10¹⁹ at 900 K, and the second set's often at heavier doping and lower temperature too. Those values hang on the gap, and on giving electrons and holes the same relaxation time.", "The highest power factor is sought among the dopings of 10¹⁷ to 10²¹ per cm³ that give the coefficient the carriers' own sign, and leave the Fermi level within 0.5 eV of the gap. At 300 K its coefficient is under 100 μV/K in size, so the carriers' own conduction of heat would leave a poor thermoelectric.", "The remaining notes are on the crystal's structure and ground state.", "In r²SCAN, a gap as narrow as this crystal's is often half the real one, or less."]}, "run_times": {"this_property": ["r²SCAN+SOC single point with band energies, 11 runs (24 atoms, 36 k-points): from 22 s (bands at 4 k-points) to 1.9 min (bands at 62 k-points) on 16 vCPUs (AMD EPYC), summing to 12 min.", "Gaussian-process model of a hybrid's correction to the bands, 3 runs: 2 s each on 4 vCPUs (AMD EPYC), summing to 6 s.", "HSE06+SOC single point with band energies, 5 runs (24 atoms, 9 k-points, bands at 6 k-points, light settings): 1.9 to 2.2 min each on 32 vCPUs (AMD EPYC), summing to 10 min.", "r²SCAN+SOC single point with band energies, 18 runs (24 atoms, 36 k-points): from 82 s (bands at 62 k-points) to 6.0 min (bands at 63 k-points) on 16 vCPUs (Intel Xeon), summing to 49 min.", "BoltzTraP2, band interpolation and Boltzmann transport, 3 runs (24 atoms, 12 bands): from 8 s (746 irreducible k-points) to 16 s (1,482 irreducible k-points) on 4 vCPUs (AMD EPYC), summing to 39 s.", "BoltzTraP2, band interpolation and search for valleys (24 atoms, 12 bands, 361 irreducible k-points): 3 s on 4 vCPUs (AMD EPYC).", "Together these used 22 vCPU-hours."]}}